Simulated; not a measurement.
{"material": "amorphous Al₀.₈Ta₀.₂O₁.₇ on GaN", "family": "amorphous insulators on GaN and silicon carbide", "design": {"channel": "GaN", "host": "Al", "guest": "Ta", "share": 0.2, "nitrogen": 0}, "what": "one periodic stack of amorphous Al₀.₈Ta₀.₂O₁.₇ and GaN(0001), with two interfaces", "formula": "Al37Ga120Ta9H18N120O87", "method": "Quenched from the melt with the learned potential PET-MAD, and partly relaxed in r²SCAN with the channel's inner planes held. The barriers use this stack's line-up, HSE06 edges for the channel, and dielectric-dependent PBE0 edges for the vibrating glass. The channel is two mirrored halves, whose backs are capped with hydrogen and face each other across a gap.", "check_against_measurements": {"summary": "Barriers for holes were compared with 18 photoemission values from three groups, mostly of simple oxides on GaN. A change of insulator within one group's values was 0.63 eV off, against 1.03 eV for predicting no change, but among the metal oxides alone it was hardly better than predicting no change. Barriers for electrons failed the same check (1.6 eV off, no better than no change), and oxynitrides, the interface's own dipole and the other properties are unchecked.", "properties": {"barrier for holes": {"bar": "missed, with an error in a change of 0.63 eV, where 0.5 was allowed and predicting no change gives 1.03", "least_change_taken_as_resolved": "0.65 eV"}}, "failed": {"barrier for electrons": "an error in a change of 1.63 eV, against a bar of 0.50 and 1.60 for predicting no change"}}, "known_limit": "Against 12 measured cases on GaN and SiC, ten of this method's conduction edges were within about 0.8 eV, as often high as low. MgO's was about 3 eV too low, and that of an oxide of Al and Ti 1.5 eV too high. So a change in the barrier for electrons between insulators was no better than predicting none.", "caveats": ["By our own rule, a cell is partly crystallised if its cations' strongest Bragg peak is over half a perfect crystal's. Glassy ones have 0.15 to 0.4 of it, and some lie between.", "The hybrid's gaps of these glasses can miss those of real films by about 2 eV either way. Silica's is 9.9 eV against a measured 8.9 (Afanas'ev and Stesmans, 2000), and MgO's barriers on GaN are 2.3 eV for holes and 0.1 for electrons, against a measured 1.2 and 2.8 (Supardan and colleagues, 2019)."], "against_photoemission": "This very pair wasn't compared. In the check's Al₂O₃ on GaN, the insulator's conduction edge over the channel's valence edge is 0.13 eV above the median of 3 series of measurements (whose values span 0.8 eV), and the barrier for holes is within 0.1 eV of the median of 2 series of measurements (whose values span 0.8 eV). This design may miss by another amount.", "quench_ps": 13.8, "partly_crystallised": false, "strongest_bragg_peak_of_the_cations": 0.231, "barriers_ev": {"electrons": 3.002, "holes": 0.94}, "r2scan_gap_at_one_k_point_ev": 1.574, "largest_force_left_ev_angstrom": 0.096, "structure_from_learned_potential": {"lattice_angstrom": [[9.567, 5.524, 0.0], [-9.567, 5.524, 0.0], [0.0, 0.0, 46.145]], "sites_fractional": [["Ga", 0.0054, 0.4907, 0.6077], ["Ga", 0.1719, 0.8286, 0.6052], ["Ga", 0.0028, 0.9919, 0.6091], ["Ga", 0.1688, 0.3232, 0.6076], ["Ga", 0.3337, 0.6586, 0.6091], ["Ga", 0.3354, 0.1601, 0.6071], ["Ga", 0.5049, 0.4981, 0.6087], ["Ga", 0.6619, 0.8241, 0.6085], ["Ga", 0.5035, 0.9945, 0.6074], ["Ga", 0.6714, 0.3316, 0.606], ["Ga", 0.8378, 0.6635, 0.6044], ["Ga", 0.8318, 0.1591, 0.6076], ["N", 0.1684, 0.6589, 0.5942], ["N", 0.3389, 0.9964, 0.5933], ["N", 0.167, 0.1565, 0.5937], ["N", 0.3358, 0.4922, 0.5944], ["N", 0.4977, 0.8266, 0.5937], ["N", 0.5019, 0.3303, 0.5949], ["N", 0.6691, 0.6638, 0.5934], ["N", 0.834, 0.9918, 0.5961], ["N", 0.6671, 0.1626, 0.5935], ["N", 0.8407, 0.4966, 0.593], ["N", 0.0047, 0.8306, 0.5931], ["N", 0.0007, 0.322, 0.5936], ["Ga", 0.1671, 0.6649, 0.5516], ["Ga", 0.3346, 0.0001, 0.5512], ["Ga", 0.1664, 0.1653, 0.5517], ["Ga", 0.3338, 0.4991, 0.552], ["Ga", 0.4992, 0.8322, 0.5517], ["Ga", 0.5, 0.3335, 0.5518], ["Ga", 0.6662, 0.6665, 0.5513], ["Ga", 0.8336, 0.9986, 0.5524], ["Ga", 0.6665, 0.1659, 0.5513], ["Ga", 0.8349, 0.4994, 0.551], ["Ga", 0.0008, 0.8339, 0.551], ["Ga", 0.0001, 0.3317, 0.5515], ["N", 0.0, 0.5, 0.5379], ["N", 0.1667, 0.8333, 0.5379], ["N", 0.0, 0.0, 0.5379], ["N", 0.1667, 0.3333, 0.5379], ["N", 0.3333, 0.6667, 0.5379], ["N", 0.3333, 0.1667, 0.5379], ["N", 0.5, 0.5, 0.5379], ["N", 0.6667, 0.8333, 0.5379], ["N", 0.5, 0.0, 0.5379], ["N", 0.6667, 0.3333, 0.5379], ["N", 0.8333, 0.6667, 0.5379], ["N", 0.8333, 0.1667, 0.5379], ["Ga", 0.0, 0.5, 0.4955], ["Ga", 0.1667, 0.8333, 0.4955], ["Ga", 0.0, 0.0, 0.4955], ["Ga", 0.1667, 0.3333, 0.4955], ["Ga", 0.3333, 0.6667, 0.4955], ["Ga", 0.3333, 0.1667, 0.4955], ["Ga", 0.5, 0.5, 0.4955], ["Ga", 0.6667, 0.8333, 0.4955], ["Ga", 0.5, 0.0, 0.4955], ["Ga", 0.6667, 0.3333, 0.4955], ["Ga", 0.8333, 0.6667, 0.4955], ["Ga", 0.8333, 0.1667, 0.4955], ["N", 0.1667, 0.6667, 0.4816], ["N", 0.3333, 1.0, 0.4816], ["N", 0.1667, 0.1667, 0.4816], ["N", 0.3333, 0.5, 0.4816], ["N", 0.5, 0.8333, 0.4816], ["N", 0.5, 0.3333, 0.4816], ["N", 0.6667, 0.6667, 0.4816], ["N", 0.8333, 1.0, 0.4816], ["N", 0.6667, 0.1667, 0.4816], ["N", 0.8333, 0.5, 0.4816], ["N", 0.0, 0.8333, 0.4816], ["N", 1.0, 0.3333, 0.4816], ["Ga", 0.1667, 0.6667, 0.4392], ["Ga", 0.3333, 1.0, 0.4392], ["Ga", 0.1667, 0.1667, 0.4392], ["Ga", 0.3333, 0.5, 0.4392], ["Ga", 0.5, 0.8333, 0.4392], ["Ga", 0.5, 0.3333, 0.4392], ["Ga", 0.6667, 0.6667, 0.4392], ["Ga", 0.8333, 1.0, 0.4392], ["Ga", 0.6667, 0.1667, 0.4392], ["Ga", 0.8333, 0.5, 0.4392], ["Ga", 0.0, 0.8333, 0.4392], ["Ga", 1.0, 0.3333, 0.4392], ["N", 0.0, 0.5, 0.4253], ["N", 0.1667, 0.8333, 0.4253], ["N", 0.0, 0.0, 0.4253], ["N", 0.1667, 0.3333, 0.4253], ["N", 0.3333, 0.6667, 0.4253], ["N", 0.3333, 0.1667, 0.4253], ["N", 0.5, 0.5, 0.4253], ["N", 0.6667, 0.8333, 0.4253], ["N", 0.5, 0.0, 0.4253], ["N", 0.6667, 0.3333, 0.4253], ["N", 0.8333, 0.6667, 0.4253], ["N", 0.8333, 0.1667, 0.4253], ["Ga", 0.0, 0.5, 0.3829], ["Ga", 0.1667, 0.8333, 0.3829], ["Ga", 0.0, 0.0, 0.3829], ["Ga", 0.1667, 0.3333, 0.3829], ["Ga", 0.3333, 0.6667, 0.3829], ["Ga", 0.3333, 0.1667, 0.3829], ["Ga", 0.5, 0.5, 0.3829], ["Ga", 0.6667, 0.8333, 0.3829], ["Ga", 0.5, 0.0, 0.3829], ["Ga", 0.6667, 0.3333, 0.3829], ["Ga", 0.8333, 0.6667, 0.3829], ["Ga", 0.8333, 0.1667, 0.3829], ["N", 0.1667, 0.6667, 0.369], ["N", 0.3333, 1.0, 0.369], ["N", 0.1667, 0.1667, 0.369], ["N", 0.3333, 0.5, 0.369], ["N", 0.5, 0.8333, 0.369], ["N", 0.5, 0.3333, 0.369], ["N", 0.6667, 0.6667, 0.369], ["N", 0.8333, 1.0, 0.369], ["N", 0.6667, 0.1667, 0.369], ["N", 0.8333, 0.5, 0.369], ["N", 0.0, 0.8333, 0.369], ["N", 1.0, 0.3333, 0.369], ["H", 0.3333, 1.0, 0.3469], ["H", 0.1667, 0.1667, 0.3469], ["H", 0.3333, 0.5, 0.3469], ["H", 0.5, 0.8333, 0.3469], ["H", 0.6667, 0.6667, 0.3469], ["H", 0.6667, 0.1667, 0.3469], ["H", 0.8333, 0.5, 0.3469], ["H", 0.0, 0.8333, 0.3469], ["H", 1.0, 0.3333, 0.3469], ["Ga", 0.0011, 0.4997, 0.9991], ["Ga", 0.1624, 0.8321, 0.0011], ["Ga", 0.0003, 0.0009, 0.9995], ["Ga", 0.1691, 0.336, 0.0013], ["Ga", 0.3371, 0.6715, 0.9994], ["Ga", 0.3354, 0.1647, 0.9976], ["Ga", 0.5022, 0.4996, 0.0025], ["Ga", 0.6704, 0.8356, 0.0009], ["Ga", 0.4935, 0.9953, 0.9976], ["Ga", 0.6675, 0.3351, 0.002], ["Ga", 0.8308, 0.6636, 0.0016], ["Ga", 0.8355, 0.168, 0.9989], ["N", 0.1688, 0.6667, 0.0134], ["N", 0.3312, 0.9983, 0.0136], ["N", 0.1722, 0.1702, 0.013], ["N", 0.3357, 0.5042, 0.0137], ["N", 0.5009, 0.8358, 0.0135], ["N", 0.497, 0.3303, 0.0146], ["N", 0.6671, 0.6664, 0.0149], ["N", 0.8359, 0.0046, 0.0142], ["N", 0.6635, 0.1626, 0.0119], ["N", 0.836, 0.4987, 0.0149], ["N", 0.9962, 0.8318, 0.0146], ["N", 0.0018, 0.335, 0.0139], ["Ga", 0.1671, 0.6665, 0.0559], ["Ga", 0.3336, 0.0003, 0.0558], ["Ga", 0.168, 0.167, 0.0557], ["Ga", 0.3335, 0.501, 0.0564], ["Ga", 0.5, 0.8341, 0.0559], ["Ga", 0.4987, 0.332, 0.0566], ["Ga", 0.6672, 0.6671, 0.0569], ["Ga", 0.8343, 0.0012, 0.0561], ["Ga", 0.666, 0.1651, 0.0554], ["Ga", 0.8343, 0.5, 0.0567], ["Ga", 0.9995, 0.8335, 0.0565], ["Ga", 0.9998, 0.3336, 0.0561], ["N", 0.0, 0.5, 0.0702], ["N", 0.1667, 0.8333, 0.0702], ["N", 0.0, 0.0, 0.0702], ["N", 0.1667, 0.3333, 0.0702], ["N", 0.3333, 0.6667, 0.0702], ["N", 0.3333, 0.1667, 0.0702], ["N", 0.5, 0.5, 0.0702], ["N", 0.6667, 0.8333, 0.0702], ["N", 0.5, 0.0, 0.0702], ["N", 0.6667, 0.3333, 0.0702], ["N", 0.8333, 0.6667, 0.0702], ["N", 0.8333, 0.1667, 0.0702], ["Ga", 0.0, 0.5, 0.1126], ["Ga", 0.1667, 0.8333, 0.1126], ["Ga", 0.0, 0.0, 0.1126], ["Ga", 0.1667, 0.3333, 0.1126], ["Ga", 0.3333, 0.6667, 0.1126], ["Ga", 0.3333, 0.1667, 0.1126], ["Ga", 0.5, 0.5, 0.1126], ["Ga", 0.6667, 0.8333, 0.1126], ["Ga", 0.5, 0.0, 0.1126], ["Ga", 0.6667, 0.3333, 0.1126], ["Ga", 0.8333, 0.6667, 0.1126], ["Ga", 0.8333, 0.1667, 0.1126], ["N", 0.1667, 0.6667, 0.1264], ["N", 0.3333, 1.0, 0.1264], ["N", 0.1667, 0.1667, 0.1264], ["N", 0.3333, 0.5, 0.1264], ["N", 0.5, 0.8333, 0.1264], ["N", 0.5, 0.3333, 0.1264], ["N", 0.6667, 0.6667, 0.1264], ["N", 0.8333, 1.0, 0.1264], ["N", 0.6667, 0.1667, 0.1264], ["N", 0.8333, 0.5, 0.1264], ["N", 0.0, 0.8333, 0.1264], ["N", 1.0, 0.3333, 0.1264], ["Ga", 0.1667, 0.6667, 0.1688], ["Ga", 0.3333, 1.0, 0.1688], ["Ga", 0.1667, 0.1667, 0.1688], ["Ga", 0.3333, 0.5, 0.1688], ["Ga", 0.5, 0.8333, 0.1688], ["Ga", 0.5, 0.3333, 0.1688], ["Ga", 0.6667, 0.6667, 0.1688], ["Ga", 0.8333, 1.0, 0.1688], ["Ga", 0.6667, 0.1667, 0.1688], ["Ga", 0.8333, 0.5, 0.1688], ["Ga", 0.0, 0.8333, 0.1688], ["Ga", 1.0, 0.3333, 0.1688], ["N", 0.0, 0.5, 0.1827], ["N", 0.1667, 0.8333, 0.1827], ["N", 0.0, 0.0, 0.1827], ["N", 0.1667, 0.3333, 0.1827], ["N", 0.3333, 0.6667, 0.1827], ["N", 0.3333, 0.1667, 0.1827], ["N", 0.5, 0.5, 0.1827], ["N", 0.6667, 0.8333, 0.1827], ["N", 0.5, 0.0, 0.1827], ["N", 0.6667, 0.3333, 0.1827], ["N", 0.8333, 0.6667, 0.1827], ["N", 0.8333, 0.1667, 0.1827], ["Ga", 0.0, 0.5, 0.2251], ["Ga", 0.1667, 0.8333, 0.2251], ["Ga", 0.0, 0.0, 0.2251], ["Ga", 0.1667, 0.3333, 0.2251], ["Ga", 0.3333, 0.6667, 0.2251], ["Ga", 0.3333, 0.1667, 0.2251], ["Ga", 0.5, 0.5, 0.2251], ["Ga", 0.6667, 0.8333, 0.2251], ["Ga", 0.5, 0.0, 0.2251], ["Ga", 0.6667, 0.3333, 0.2251], ["Ga", 0.8333, 0.6667, 0.2251], ["Ga", 0.8333, 0.1667, 0.2251], ["N", 0.1667, 0.6667, 0.239], ["N", 0.3333, 1.0, 0.239], ["N", 0.1667, 0.1667, 0.239], ["N", 0.3333, 0.5, 0.239], ["N", 0.5, 0.8333, 0.239], ["N", 0.5, 0.3333, 0.239], ["N", 0.6667, 0.6667, 0.239], ["N", 0.8333, 1.0, 0.239], ["N", 0.6667, 0.1667, 0.239], ["N", 0.8333, 0.5, 0.239], ["N", 0.0, 0.8333, 0.239], ["N", 1.0, 0.3333, 0.239], ["H", 0.3333, 1.0, 0.2611], ["H", 0.1667, 0.1667, 0.2611], ["H", 0.3333, 0.5, 0.2611], ["H", 0.5, 0.8333, 0.2611], ["H", 0.6667, 0.6667, 0.2611], ["H", 0.6667, 0.1667, 0.2611], ["H", 0.8333, 0.5, 0.2611], ["H", 0.0, 0.8333, 0.2611], ["H", 1.0, 0.3333, 0.2611], ["O", 0.1145, 0.5399, 0.7071], ["O", 0.3707, 0.4009, 0.8479], ["Ta", 0.387, 0.5446, 0.8699], ["Al", 0.7008, 0.843, 0.7224], ["O", 0.7445, 0.923, 0.7583], ["O", 0.4895, 0.1661, 0.7401], ["O", 0.2909, 0.2065, 0.7502], ["O", 0.8347, 0.7446, 0.8572], ["Al", 0.6907, 0.8152, 0.9275], ["O", 0.4451, 0.9613, 0.8122], ["O", 0.5714, 0.869, 0.9131], ["O", 0.191, 0.4203, 0.7947], ["Al", 0.2636, 0.9687, 0.9375], ["O", 0.3612, 0.5035, 0.9098], ["Al", 0.653, 0.5224, 0.7997], ["O", 0.149, 0.7191, 0.8103], ["O", 0.7484, 0.5143, 0.6961], ["O", 0.3653, 0.6739, 0.9573], ["Ta", 0.279, 0.04, 0.7318], ["O", 0.0196, 0.4236, 0.9041], ["O", 0.2184, 0.6437, 0.7593], ["O", 0.563, 0.6976, 0.8622], ["O", 0.0076, 0.4404, 0.6468], ["O", 0.2409, 0.5742, 0.8621], ["O", 0.6758, 0.6503, 0.9171], ["Al", 0.7092, 0.5397, 0.7327], ["O", 0.5017, 0.8858, 0.7669], ["Al", 0.6503, 0.5127, 0.9425], ["O", 0.8685, 0.2153, 0.9598], ["O", 0.2627, 0.4294, 0.7408], ["O", 0.6464, 0.3518, 0.963], ["Al", 0.7021, 0.7733, 0.8372], ["O", 0.6668, 0.1652, 0.9154], ["O", 0.6753, 0.8388, 0.9628], ["O", 0.6051, 0.4013, 0.8299], ["O", 0.0302, 0.9767, 0.6501], ["O", 0.3282, 0.6209, 0.6478], ["O", 0.4486, 0.4226, 0.7917], ["Al", 0.1761, 0.1457, 0.6641], ["Al", 0.4151, 0.8244, 0.9346], ["O", 0.5542, 0.7014, 0.7024], ["Al", 0.1207, 0.2819, 0.818], ["O", 0.0424, 0.8887, 0.8176], ["O", 0.3196, 0.1297, 0.6472], ["Al", 0.375, 0.0329, 0.8708], ["O", 0.2715, 0.819, 0.9145], ["Ta", 0.317, 0.7769, 0.7871], ["O", 0.168, 0.2893, 0.6469], ["Al", 0.5991, 0.0061, 0.834], ["O", 0.322, 0.9735, 0.6978], ["Al", 0.0146, 0.8064, 0.6607], ["Ta", 0.02, 0.3215, 0.9356], ["O", 0.7844, 0.1474, 0.6474], ["Al", 0.6001, 0.7987, 0.7827], ["O", 0.8807, 0.3837, 0.8503], ["Al", 0.9555, 0.7635, 0.7286], ["O", 0.2031, 0.1814, 0.8176], ["O", 0.1897, 0.3871, 0.9601], ["Al", 0.127, 0.4748, 0.7456], ["Al", 0.9321, 0.5349, 0.7061], ["O", 0.18, 0.8408, 0.6455], ["O", 0.1373, 0.8172, 0.9612], ["Al", 0.1905, 0.0311, 0.8331], ["O", 0.4683, 0.2078, 0.7921], ["Al", 0.6424, 0.029, 0.8922], ["Ta", 0.0002, 0.7112, 0.8306], ["Al", 0.4777, 0.3205, 0.7595], ["O", 0.0921, 0.9161, 0.7398], ["Al", 0.0183, 0.0187, 0.9251], ["O", 0.0112, 0.1235, 0.7457], ["O", 0.088, 0.2875, 0.6986], ["Al", 0.3597, 0.5152, 0.9466], ["Al", 0.3396, 0.9849, 0.6613], ["O", 0.9551, 0.6911, 0.911], ["Al", 0.8682, 0.2154, 0.8409], ["O", 0.6658, 0.4497, 0.7669], ["O", 0.3125, 0.9392, 0.7639], ["O", 0.967, 0.3321, 0.7545], ["O", 0.5864, 0.3797, 0.9136], ["O", 0.7595, 0.0702, 0.8634], ["O", 0.3562, 0.1405, 0.9578], ["Al", 0.4133, 0.2933, 0.8224], ["O", 0.6783, 0.6915, 0.8033], ["O", 0.0193, 0.0151, 0.9617], ["Al", 0.9859, 0.6584, 0.9474], ["O", 0.4073, 0.6828, 0.8033], ["O", 0.0067, 0.7292, 0.6935], ["Al", 0.4401, 0.5466, 0.7244], ["O", 0.8444, 0.557, 0.8131], ["O", 0.4971, 0.9903, 0.6489], ["O", 0.0474, 0.6465, 0.8654], ["O", 0.6192, 0.8187, 0.6476], ["O", 0.7181, 0.9756, 0.6986], ["O", 0.4492, 0.9694, 0.957], ["Al", 0.054, 0.4694, 0.8666], ["Al", 0.3626, 0.5194, 0.7831], ["Ta", 0.5445, 0.2162, 0.9318], ["O", 0.3447, 0.4959, 0.6882], ["O", 0.4992, 0.5002, 0.9616], ["O", 0.3933, 0.0881, 0.9072], ["O", 0.1947, 0.9105, 0.8618], ["Al", 0.4872, 0.6441, 0.6668], ["O", 0.8545, 0.8982, 0.909], ["Al", 0.1242, 0.7941, 0.8925], ["O", 0.7044, 0.1465, 0.7635], ["Ta", 0.1586, 0.4449, 0.6775], ["O", 0.6636, 0.8981, 0.8188], ["O", 0.862, 0.3606, 0.696], ["Ta", 0.5195, 0.08, 0.7746], ["Al", 0.8293, 0.3176, 0.6613], ["O", 0.369, 0.1433, 0.8453], ["O", 0.7085, 0.3684, 0.6455], ["O", 0.6993, 0.1899, 0.8215], ["O", 0.5047, 0.9886, 0.8674], ["Al", 0.8308, 0.7333, 0.8954], ["O", 0.7842, 0.737, 0.7277], ["O", 0.1282, 0.9544, 0.9135], ["Al", 0.7451, 0.3705, 0.8287], ["O", 0.2064, 0.1389, 0.7006], ["O", 0.0071, 0.516, 0.9588], ["O", 0.0386, 0.1856, 0.9167], ["Al", 0.171, 0.2376, 0.7286], ["O", 0.5558, 0.5347, 0.6487], ["Ta", 0.8774, 0.1428, 0.7659], ["Al", 0.6567, 0.9815, 0.6654], ["O", 0.0516, 0.3083, 0.8508], ["O", 0.8206, 0.6282, 0.9615], ["O", 0.9323, 0.1692, 0.8062], ["O", 0.5174, 0.4417, 0.7276], ["O", 0.4995, 0.6433, 0.7579], ["O", 0.9042, 0.5927, 0.7398], ["Al", 0.7029, 0.5184, 0.6615], ["O", 0.8542, 0.6707, 0.6446]]}, "structure_after_r2scan": {"lattice_angstrom": [[9.567, 5.524, 0.0], [-9.567, 5.524, 0.0], [0.0, 0.0, 46.145]], "sites_fractional": [["Ga", 0.0031, 0.493, 0.6075], ["Ga", 0.1708, 0.8314, 0.6058], ["Ga", 0.0031, 0.9972, 0.6088], ["Ga", 0.1681, 0.3274, 0.6083], ["Ga", 0.3338, 0.6626, 0.6087], ["Ga", 0.3347, 0.1637, 0.6076], ["Ga", 0.5039, 0.5021, 0.6093], ["Ga", 0.6624, 0.8288, 0.6091], ["Ga", 0.5024, 0.9976, 0.6083], ["Ga", 0.6704, 0.3348, 0.607], ["Ga", 0.8373, 0.6667, 0.6047], ["Ga", 0.8319, 0.164, 0.6086], ["N", 0.1674, 0.6621, 0.5943], ["N", 0.3382, 0.9993, 0.5937], ["N", 0.1677, 0.1613, 0.5937], ["N", 0.3355, 0.4955, 0.5944], ["N", 0.4983, 0.831, 0.5938], ["N", 0.5016, 0.3338, 0.5952], ["N", 0.6685, 0.6675, 0.5937], ["N", 0.8337, 0.9965, 0.5962], ["N", 0.6663, 0.1657, 0.594], ["N", 0.839, 0.4992, 0.593], ["N", 0.0043, 0.8341, 0.5931], ["N", 0.0003, 0.3249, 0.5935], ["Ga", 0.1669, 0.6656, 0.5518], ["Ga", 0.3348, 0.0004, 0.5515], ["Ga", 0.1666, 0.1661, 0.5518], ["Ga", 0.3337, 0.4993, 0.5522], ["Ga", 0.4994, 0.833, 0.5519], ["Ga", 0.5, 0.334, 0.5522], ["Ga", 0.666, 0.667, 0.5517], ["Ga", 0.8334, 0.9995, 0.5527], ["Ga", 0.6664, 0.1663, 0.5518], ["Ga", 0.8345, 0.4997, 0.5512], ["Ga", 0.0008, 0.8343, 0.5512], ["Ga", 0.0, 0.3317, 0.5517], ["N", 0.0, 0.5, 0.5379], ["N", 0.1667, 0.8333, 0.5379], ["N", 0.0, 0.0, 0.5379], ["N", 0.1667, 0.3333, 0.5379], ["N", 0.3333, 0.6667, 0.5379], ["N", 0.3333, 0.1667, 0.5379], ["N", 0.5, 0.5, 0.5379], ["N", 0.6667, 0.8333, 0.5379], ["N", 0.5, 0.0, 0.5379], ["N", 0.6667, 0.3333, 0.5379], ["N", 0.8333, 0.6667, 0.5379], ["N", 0.8333, 0.1667, 0.5379], ["Ga", 0.0, 0.5, 0.4955], ["Ga", 0.1667, 0.8333, 0.4955], ["Ga", 0.0, 0.0, 0.4955], ["Ga", 0.1667, 0.3333, 0.4955], ["Ga", 0.3333, 0.6667, 0.4955], ["Ga", 0.3333, 0.1667, 0.4955], ["Ga", 0.5, 0.5, 0.4955], ["Ga", 0.6667, 0.8333, 0.4955], ["Ga", 0.5, 0.0, 0.4955], ["Ga", 0.6667, 0.3333, 0.4955], ["Ga", 0.8333, 0.6667, 0.4955], ["Ga", 0.8333, 0.1667, 0.4955], ["N", 0.1667, 0.6667, 0.4816], ["N", 0.3333, 1.0, 0.4816], ["N", 0.1667, 0.1667, 0.4816], ["N", 0.3333, 0.5, 0.4816], ["N", 0.5, 0.8333, 0.4816], ["N", 0.5, 0.3333, 0.4816], ["N", 0.6667, 0.6667, 0.4816], ["N", 0.8333, 1.0, 0.4816], ["N", 0.6667, 0.1667, 0.4816], ["N", 0.8333, 0.5, 0.4816], ["N", 0.0, 0.8333, 0.4816], ["N", 1.0, 0.3333, 0.4816], ["Ga", 0.1667, 0.6667, 0.4392], ["Ga", 0.3333, 1.0, 0.4392], ["Ga", 0.1667, 0.1667, 0.4392], ["Ga", 0.3333, 0.5, 0.4392], ["Ga", 0.5, 0.8333, 0.4392], ["Ga", 0.5, 0.3333, 0.4392], ["Ga", 0.6667, 0.6667, 0.4392], ["Ga", 0.8333, 1.0, 0.4392], ["Ga", 0.6667, 0.1667, 0.4392], ["Ga", 0.8333, 0.5, 0.4392], ["Ga", 0.0, 0.8333, 0.4392], ["Ga", 1.0, 0.3333, 0.4392], ["N", 0.0, 0.5, 0.4253], ["N", 0.1667, 0.8333, 0.4253], ["N", 0.0, 0.0, 0.4253], ["N", 0.1667, 0.3333, 0.4253], ["N", 0.3333, 0.6667, 0.4253], ["N", 0.3333, 0.1667, 0.4253], ["N", 0.5, 0.5, 0.4253], ["N", 0.6667, 0.8333, 0.4253], ["N", 0.5, 0.0, 0.4253], ["N", 0.6667, 0.3333, 0.4253], ["N", 0.8333, 0.6667, 0.4253], ["N", 0.8333, 0.1667, 0.4253], ["Ga", 0.0, 0.5, 0.3829], ["Ga", 0.1667, 0.8333, 0.3829], ["Ga", 0.0, 0.0, 0.3829], ["Ga", 0.1667, 0.3333, 0.3829], ["Ga", 0.3333, 0.6667, 0.3829], ["Ga", 0.3333, 0.1667, 0.3829], ["Ga", 0.5, 0.5, 0.3829], ["Ga", 0.6667, 0.8333, 0.3829], ["Ga", 0.5, 0.0, 0.3829], ["Ga", 0.6667, 0.3333, 0.3829], ["Ga", 0.8333, 0.6667, 0.3829], ["Ga", 0.8333, 0.1667, 0.3829], ["N", 0.1667, 0.6667, 0.369], ["N", 0.3333, 1.0, 0.369], ["N", 0.1667, 0.1667, 0.369], ["N", 0.3333, 0.5, 0.369], ["N", 0.5, 0.8333, 0.369], ["N", 0.5, 0.3333, 0.369], ["N", 0.6667, 0.6667, 0.369], ["N", 0.8333, 1.0, 0.369], ["N", 0.6667, 0.1667, 0.369], ["N", 0.8333, 0.5, 0.369], ["N", 0.0, 0.8333, 0.369], ["N", 1.0, 0.3333, 0.369], ["H", 0.3333, 1.0, 0.3469], ["H", 0.1667, 0.1667, 0.3469], ["H", 0.3333, 0.5, 0.3469], ["H", 0.5, 0.8333, 0.3469], ["H", 0.6667, 0.6667, 0.3469], ["H", 0.6667, 0.1667, 0.3469], ["H", 0.8333, 0.5, 0.3469], ["H", 0.0, 0.8333, 0.3469], ["H", 1.0, 0.3333, 0.3469], ["Ga", 0.999, 0.503, 0.9993], ["Ga", 0.1606, 0.8348, 0.0012], ["Ga", 0.998, 0.0034, 0.9996], ["Ga", 0.1665, 0.3376, 0.0009], ["Ga", 0.3351, 0.6741, 0.9996], ["Ga", 0.3335, 0.1672, 0.9984], ["Ga", 0.4991, 0.5013, 0.0024], ["Ga", 0.6679, 0.8378, 0.0011], ["Ga", 0.4913, 0.9972, 0.9978], ["Ga", 0.6652, 0.3366, 0.002], ["Ga", 0.8275, 0.6651, 0.0018], ["Ga", 0.8338, 0.1704, 0.9987], ["N", 0.1673, 0.6695, 0.0135], ["N", 0.3292, 0.0003, 0.014], ["N", 0.1702, 0.1725, 0.0132], ["N", 0.333, 0.5058, 0.0137], ["N", 0.4987, 0.8376, 0.0138], ["N", 0.4955, 0.3331, 0.0148], ["N", 0.6642, 0.668, 0.015], ["N", 0.8337, 0.0066, 0.0143], ["N", 0.6619, 0.1645, 0.012], ["N", 0.8334, 0.5005, 0.015], ["N", 0.9935, 0.8339, 0.0145], ["N", 0.0005, 0.3375, 0.0138], ["Ga", 0.1669, 0.6668, 0.0559], ["Ga", 0.3333, 0.0004, 0.056], ["Ga", 0.1678, 0.1675, 0.0557], ["Ga", 0.333, 0.501, 0.0563], ["Ga", 0.4996, 0.8343, 0.056], ["Ga", 0.4985, 0.3325, 0.0566], ["Ga", 0.6668, 0.6672, 0.0568], ["Ga", 0.8339, 0.0015, 0.0561], ["Ga", 0.6658, 0.1652, 0.0553], ["Ga", 0.8339, 0.5001, 0.0567], ["Ga", 0.9991, 0.8338, 0.0564], ["Ga", 0.9998, 0.3338, 0.056], ["N", 0.0, 0.5, 0.0702], ["N", 0.1667, 0.8333, 0.0702], ["N", 0.0, 0.0, 0.0702], ["N", 0.1667, 0.3333, 0.0702], ["N", 0.3333, 0.6667, 0.0702], ["N", 0.3333, 0.1667, 0.0702], ["N", 0.5, 0.5, 0.0702], ["N", 0.6667, 0.8333, 0.0702], ["N", 0.5, 0.0, 0.0702], ["N", 0.6667, 0.3333, 0.0702], ["N", 0.8333, 0.6667, 0.0702], ["N", 0.8333, 0.1667, 0.0702], ["Ga", 0.0, 0.5, 0.1126], ["Ga", 0.1667, 0.8333, 0.1126], ["Ga", 0.0, 0.0, 0.1126], ["Ga", 0.1667, 0.3333, 0.1126], ["Ga", 0.3333, 0.6667, 0.1126], ["Ga", 0.3333, 0.1667, 0.1126], ["Ga", 0.5, 0.5, 0.1126], ["Ga", 0.6667, 0.8333, 0.1126], ["Ga", 0.5, 0.0, 0.1126], ["Ga", 0.6667, 0.3333, 0.1126], ["Ga", 0.8333, 0.6667, 0.1126], ["Ga", 0.8333, 0.1667, 0.1126], ["N", 0.1667, 0.6667, 0.1264], ["N", 0.3333, 1.0, 0.1264], ["N", 0.1667, 0.1667, 0.1264], ["N", 0.3333, 0.5, 0.1264], ["N", 0.5, 0.8333, 0.1264], ["N", 0.5, 0.3333, 0.1264], ["N", 0.6667, 0.6667, 0.1264], ["N", 0.8333, 1.0, 0.1264], ["N", 0.6667, 0.1667, 0.1264], ["N", 0.8333, 0.5, 0.1264], ["N", 0.0, 0.8333, 0.1264], ["N", 1.0, 0.3333, 0.1264], ["Ga", 0.1667, 0.6667, 0.1688], ["Ga", 0.3333, 1.0, 0.1688], ["Ga", 0.1667, 0.1667, 0.1688], ["Ga", 0.3333, 0.5, 0.1688], ["Ga", 0.5, 0.8333, 0.1688], ["Ga", 0.5, 0.3333, 0.1688], ["Ga", 0.6667, 0.6667, 0.1688], ["Ga", 0.8333, 1.0, 0.1688], ["Ga", 0.6667, 0.1667, 0.1688], ["Ga", 0.8333, 0.5, 0.1688], ["Ga", 0.0, 0.8333, 0.1688], ["Ga", 1.0, 0.3333, 0.1688], ["N", 0.0, 0.5, 0.1827], ["N", 0.1667, 0.8333, 0.1827], ["N", 0.0, 0.0, 0.1827], ["N", 0.1667, 0.3333, 0.1827], ["N", 0.3333, 0.6667, 0.1827], ["N", 0.3333, 0.1667, 0.1827], ["N", 0.5, 0.5, 0.1827], ["N", 0.6667, 0.8333, 0.1827], ["N", 0.5, 0.0, 0.1827], ["N", 0.6667, 0.3333, 0.1827], ["N", 0.8333, 0.6667, 0.1827], ["N", 0.8333, 0.1667, 0.1827], ["Ga", 0.0, 0.5, 0.2251], ["Ga", 0.1667, 0.8333, 0.2251], ["Ga", 0.0, 0.0, 0.2251], ["Ga", 0.1667, 0.3333, 0.2251], ["Ga", 0.3333, 0.6667, 0.2251], ["Ga", 0.3333, 0.1667, 0.2251], ["Ga", 0.5, 0.5, 0.2251], ["Ga", 0.6667, 0.8333, 0.2251], ["Ga", 0.5, 0.0, 0.2251], ["Ga", 0.6667, 0.3333, 0.2251], ["Ga", 0.8333, 0.6667, 0.2251], ["Ga", 0.8333, 0.1667, 0.2251], ["N", 0.1667, 0.6667, 0.239], ["N", 0.3333, 1.0, 0.239], ["N", 0.1667, 0.1667, 0.239], ["N", 0.3333, 0.5, 0.239], ["N", 0.5, 0.8333, 0.239], ["N", 0.5, 0.3333, 0.239], ["N", 0.6667, 0.6667, 0.239], ["N", 0.8333, 1.0, 0.239], ["N", 0.6667, 0.1667, 0.239], ["N", 0.8333, 0.5, 0.239], ["N", 0.0, 0.8333, 0.239], ["N", 1.0, 0.3333, 0.239], ["H", 0.3333, 1.0, 0.2611], ["H", 0.1667, 0.1667, 0.2611], ["H", 0.3333, 0.5, 0.2611], ["H", 0.5, 0.8333, 0.2611], ["H", 0.6667, 0.6667, 0.2611], ["H", 0.6667, 0.1667, 0.2611], ["H", 0.8333, 0.5, 0.2611], ["H", 0.0, 0.8333, 0.2611], ["H", 1.0, 0.3333, 0.2611], ["O", 0.1163, 0.5869, 0.6983], ["O", 0.3657, 0.4231, 0.8475], ["Ta", 0.3843, 0.567, 0.8697], ["Al", 0.6949, 0.8559, 0.7235], ["O", 0.7399, 0.9404, 0.7593], ["O", 0.4801, 0.1816, 0.7402], ["O", 0.2854, 0.2263, 0.75], ["O", 0.8311, 0.764, 0.8577], ["Al", 0.681, 0.824, 0.9276], ["O", 0.4376, 0.979, 0.8124], ["O", 0.5615, 0.8779, 0.9138], ["O", 0.1873, 0.4392, 0.796], ["Al", 0.2554, 0.9778, 0.938], ["O", 0.3602, 0.5212, 0.9093], ["Al", 0.6517, 0.5405, 0.8004], ["O", 0.1478, 0.7426, 0.8114], ["O", 0.7448, 0.5283, 0.6968], ["O", 0.3585, 0.6798, 0.9577], ["Ta", 0.2683, 0.0574, 0.7317], ["O", 0.0196, 0.4427, 0.9051], ["O", 0.1992, 0.6496, 0.7609], ["O", 0.5614, 0.7212, 0.8629], ["O", 0.0007, 0.4423, 0.6459], ["O", 0.2371, 0.596, 0.8628], ["O", 0.6701, 0.6607, 0.9172], ["Al", 0.707, 0.5558, 0.7333], ["O", 0.4942, 0.9011, 0.7672], ["Al", 0.645, 0.5223, 0.9421], ["O", 0.865, 0.2248, 0.9601], ["O", 0.2621, 0.4505, 0.7446], ["O", 0.641, 0.3553, 0.9634], ["Al", 0.6995, 0.7947, 0.8377], ["O", 0.6606, 0.1737, 0.9158], ["O", 0.6684, 0.8419, 0.9631], ["O", 0.601, 0.4185, 0.8307], ["O", 0.0287, 0.9868, 0.6497], ["O", 0.3305, 0.6313, 0.6475], ["O", 0.4464, 0.4401, 0.7924], ["Al", 0.1747, 0.1557, 0.6639], ["Al", 0.4046, 0.8303, 0.9349], ["O", 0.5529, 0.7172, 0.7028], ["Al", 0.115, 0.297, 0.8199], ["O", 0.0367, 0.9106, 0.8185], ["O", 0.3176, 0.1365, 0.6477], ["Al", 0.3695, 0.0471, 0.8709], ["O", 0.2616, 0.828, 0.9153], ["Ta", 0.3085, 0.7924, 0.7864], ["O", 0.1673, 0.2977, 0.6474], ["Al", 0.5921, 0.0236, 0.8339], ["O", 0.3118, 0.9876, 0.6983], ["Al", 0.0109, 0.8182, 0.6607], ["Ta", 0.0156, 0.3339, 0.9357], ["O", 0.7823, 0.1552, 0.6483], ["Al", 0.5941, 0.8174, 0.7834], ["O", 0.8745, 0.4011, 0.8527], ["Al", 0.9508, 0.7829, 0.7295], ["O", 0.2009, 0.2014, 0.8183], ["O", 0.186, 0.3938, 0.96], ["Al", 0.1234, 0.4685, 0.762], ["Al", 0.9353, 0.5553, 0.7064], ["O", 0.176, 0.8477, 0.646], ["O", 0.1287, 0.8258, 0.9617], ["Al", 0.1871, 0.0504, 0.8338], ["O", 0.4592, 0.2227, 0.7927], ["Al", 0.6346, 0.0374, 0.8925], ["Ta", 0.9968, 0.7331, 0.8313], ["Al", 0.4731, 0.3372, 0.7598], ["O", 0.0839, 0.9366, 0.7419], ["Al", 0.0109, 0.0317, 0.9254], ["O", 0.01, 0.1513, 0.7481], ["O", 0.0875, 0.3201, 0.7014], ["Al", 0.3552, 0.5232, 0.9462], ["Al", 0.3351, 0.9905, 0.662], ["O", 0.9479, 0.7035, 0.9115], ["Al", 0.8621, 0.2324, 0.8428], ["O", 0.6628, 0.4659, 0.7677], ["O", 0.3041, 0.952, 0.7635], ["O", 0.9512, 0.3469, 0.7596], ["O", 0.5812, 0.3895, 0.9139], ["O", 0.7562, 0.0837, 0.8647], ["O", 0.3504, 0.1464, 0.9585], ["Al", 0.4099, 0.3112, 0.8231], ["O", 0.6727, 0.7083, 0.8043], ["O", 0.0134, 0.0327, 0.9621], ["Al", 0.9798, 0.6659, 0.9473], ["O", 0.4009, 0.6986, 0.8032], ["O", 0.9996, 0.7551, 0.6945], ["Al", 0.4356, 0.5649, 0.7251], ["O", 0.8413, 0.5748, 0.8145], ["O", 0.4931, 0.9951, 0.6499], ["O", 0.0421, 0.6644, 0.8659], ["O", 0.6211, 0.8286, 0.6482], ["O", 0.7141, 0.9895, 0.7], ["O", 0.443, 0.9734, 0.958], ["Al", 0.0501, 0.4895, 0.8676], ["Al", 0.3686, 0.5405, 0.7834], ["Ta", 0.5385, 0.2252, 0.9318], ["O", 0.3423, 0.513, 0.6899], ["O", 0.493, 0.5054, 0.9616], ["O", 0.3855, 0.096, 0.9078], ["O", 0.1881, 0.9269, 0.8622], ["Al", 0.4853, 0.6527, 0.6676], ["O", 0.8463, 0.9103, 0.9098], ["Al", 0.1172, 0.809, 0.893], ["O", 0.6954, 0.1613, 0.7659], ["Ta", 0.1568, 0.4704, 0.6776], ["O", 0.6584, 0.9173, 0.8189], ["O", 0.8642, 0.379, 0.6969], ["Ta", 0.5084, 0.0939, 0.7745], ["Al", 0.8289, 0.3269, 0.6627], ["O", 0.364, 0.1628, 0.8469], ["O", 0.7064, 0.3758, 0.6464], ["O", 0.6959, 0.2087, 0.8241], ["O", 0.4981, 0.0011, 0.8676], ["Al", 0.8251, 0.7474, 0.8958], ["O", 0.7783, 0.7524, 0.7298], ["O", 0.12, 0.9656, 0.9142], ["Al", 0.7421, 0.3895, 0.8303], ["O", 0.1946, 0.1537, 0.7009], ["O", 0.0036, 0.5252, 0.9594], ["O", 0.0338, 0.1989, 0.9163], ["Al", 0.1653, 0.2595, 0.7286], ["O", 0.5535, 0.5423, 0.6492], ["Ta", 0.8669, 0.1528, 0.7682], ["Al", 0.6543, 0.9896, 0.6662], ["O", 0.0482, 0.329, 0.8518], ["O", 0.8133, 0.6315, 0.9617], ["O", 0.9288, 0.1842, 0.8083], ["O", 0.5141, 0.4606, 0.7287], ["O", 0.5004, 0.6657, 0.7582], ["O", 0.9028, 0.6117, 0.7401], ["Al", 0.7013, 0.5268, 0.662], ["O", 0.8528, 0.6776, 0.6447]]}, "definitions": "The barrier for holes is the channel's valence edge less the insulator's, and that for electrons is the insulator's conduction edge less the channel's. By our own rule, the glass's valence edge passes over one filled level for every 20 anions, which in oxides usually puts it 0.2 to 0.7 eV under the highest, and with nitrogen can put it further. Its conduction edge passes over up to as many empty levels that are spread over fewer than ten atoms.", "run_times": ["r²SCAN and HSE06 on the channel's crystal (4 atoms): 11 s on 16 vCPUs (Intel Xeon).", "melt, quench and vibrations of the glass with PET-MAD, 6 runs (119 atoms): 1,177 to 2,408 s each on 4 vCPUs (AMD EPYC, Intel Xeon).", "r²SCAN relaxation of the glass in the DFT code, 6 runs (119 atoms): 113 to 443 s each on 16 vCPUs (AMD EPYC, Intel Xeon).", "levels of the glass in the DFT code, once with HSE06 and twice with dielectric-dependent PBE0, 6 runs (119 atoms): 193 to 352 s each on 16 vCPUs (AMD EPYC, Intel Xeon).", "melt and quench of the insulator on the channel with PET-MAD, 10 runs (301 atoms): 743 to 2,340 s each on 16 vCPUs (AMD EPYC, Intel Xeon).", "r²SCAN relaxation of the stack in the DFT code, 10 runs (391 atoms): 323 to 954 s each on 16 vCPUs (AMD EPYC, Intel Xeon)."]}